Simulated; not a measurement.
{"formula": "DyRh3B2", "space_group": "P6/mmm", "property": "orbital make-up of the electronic states", "method": {"name": "r²SCAN, with Löwdin's projections of the states", "program": "our DFT code", "known_error": "In our tests on 61 crystals, our DFT code and VASP agreed within 0.05 eV on a centre and 1 point on a share nine times in ten, but another choice of orbitals often changes a share by 10 to 60% of itself, and typically moves a centre by 0.1 eV, or by 0.3 for an early metal's d and 0.7 for a metal's p."}, "notes": ["Our DFT code projects the states on free atoms' orbitals, made orthogonal by Löwdin's method, and our own script averages over energy, so counts and shares are approximate.", "A shell's centre is the mean energy of the middle 80% of its filled states, over all its element's atoms, and its marks are the means around their 10% and 90% points. Its count includes its share of the bonds, so a formally empty shell has one too.", "Energies are from the Fermi level, and states are counted down to −12 eV, or −17 for Dy 5d and B 2p. A shell may have gaps between its marks, so its centre is a mean and needn't be a level. Weight in a distant band can pull a mark far out, and the centre too.", "Densities of states are of both spins, and are converged to about 5%, except beside narrow peaks and in dips. Those at the Fermi level are averaged over about 0.1 eV, so beside a steep edge they take in its tail.", "The rest of the states lies in shells that aren't named, such as most elements' outer s, or in no orbital, as between the atoms. Most metals' empty p shells aren't projected on, so their neighbours' counts and shares take in part of that weight.", "The d shell of Dy is wide enough to take in part of the neighbours' states, so its weight in the filled states and at the Fermi level can be too high.", "The remaining notes are on the crystal's structure and ground state.", "Dy is calculated as trivalent, with its 4f electrons held in the core, so their moment and levels are left out. Its PAW file is pslibrary's, regenerated with an added f projector that was set by agreement with VASP."], "values": {"filled_shells": {"Dy 5d": {"electrons_per_atom": 2.0, "centre_eV": -2.99, "lower_mark_eV": -6.8, "upper_mark_eV": -0.5}, "Rh 4d": {"electrons_per_atom": 8.2, "centre_eV": -3.33, "lower_mark_eV": -6.2, "upper_mark_eV": -1.3}, "B 2p": {"electrons_per_atom": 2.4, "centre_eV": -4.35, "lower_mark_eV": -6.5, "upper_mark_eV": -1.2}}, "states_at_the_fermi_level_per_eV_per_atom": 0.35, "mean_states_per_eV_per_atom_in_ranges_from_the_fermi_level": {"−1.5 to 0 eV": 0.49, "−0.3 to 0 eV": 0.4, "0 to 0.3 eV": 0.32, "0 to 1.5 eV": 0.37}, "shares_at_the_fermi_level_percent": {"Rh 4d": 54, "B 2p": 20, "Dy 5d": 14, "the rest": 12}, "states_at_the_fermi_level_per_eV_per_atom_of_its_element": {"Dy 5d": 0.29, "Rh 4d": 0.39, "B 2p": 0.22}}, "structure": {"cell": {"a": 5.385, "c": 3.112}, "sites": [["Dy", "1a", 0, 0, 0], ["Rh", "3g", 0.5, 0, 0.5], ["B", "2c", "1/3", "2/3", 0]], "relaxed_in": "r²SCAN", "starting_structure": "a calculated one from the Materials Project"}, "ground_state": {"method": "r²SCAN", "program": "our DFT code", "energy_above_hull_meV_per_atom": 0, "magnetic_order_without_4f_moments": "none"}, "notes_on_the_results": {"notes": ["Within 1.5 eV of the Fermi level the density of states, per eV and atom and averaged over about 0.1 eV, is highest (1.05) at the lower end of that range. Within 1.5 eV of the Fermi level it is lowest (0.30) at +0.35 eV."]}, "run_times": {"this_property": ["Our DFT code, r²SCAN single point with density of states (6 atoms, 704 k-points, 4,116-point k-mesh for the density of states): 23 s on 4 vCPUs (AMD EPYC)."]}}